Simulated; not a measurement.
{"material": "amorphous Nb₆₀Hf₃₃Te₇ oxide", "nominal_atomic_percent": {"Hf": 10.0, "Nb": 18.18, "O": 69.7, "Te": 2.12}, "how_its_cells_were_made": "The learned potential PET-MAD-S 1.6 cooled 6 melts of about 99 atoms (starting temperature 3600 to 4400 K) at 80 to 97 K/ps, with its pressure corrected to DFT's, to 45% of their starting temperature, and then to 300 K in a few ps. VASP, in r²SCAN+rVV10 without spin, then relaxed each glass's atoms and volume at 0 K. Springs kept the hot anions from pairing. So fast a quench leaves more disorder than a real glass has, and the composition may really crystallise or unmix.", "cell": "Number 5 of 6. One cell's values scatter about the glass's.", "atoms_in_the_cell": {"Hf": 10, "Nb": 18, "O": 69, "Te": 2}, "structure": {"method": "A learned potential's quench, last relaxed in r²SCAN+rVV10 by our DFT code.", "cubic_cell_side_angstrom": 11.052, "positions_angstrom": {"Hf": [[1.59, 10.42, 8.42], [4.13, 1.28, 2.02], [10.94, 2.19, 8.75], [10.42, 0.09, 0.59], [8.42, 1.01, 6.11], [9.07, 10.46, 8.87], [2.47, 4.24, 0.35], [3.81, 9.07, 5.82], [9.46, 9.75, 3.93], [1.37, 6.35, 5.1]], "Nb": [[7.54, 1.05, 2.76], [6.88, 0.88, 10.72], [2.4, 3.14, 6.91], [2.26, 9.77, 2.35], [9.99, 7.88, 7.16], [2.8, 7.48, 10.54], [4.82, 1.66, 5.45], [5.11, 5.64, 8.36], [6.58, 8.8, 7.51], [10.53, 3.17, 2.61], [10.95, 6.11, 1.73], [3.99, 6.98, 2.54], [4.27, 1.66, 9.31], [9.32, 4.73, 5.95], [4.23, 5.27, 5.35], [6.06, 8.95, 0.48], [7.06, 7.15, 4.75], [9.25, 7.66, 10.53]], "O": [[1.5, 1.39, 7.7], [5.48, 8.14, 2.1], [4.74, 3.57, 4.79], [3.25, 7.07, 5.97], [0.66, 3.68, 7.45], [0.41, 2.2, 3.93], [1.96, 8.68, 9.5], [3.23, 0.17, 9.38], [4.16, 1.97, 7.35], [9.66, 4.91, 2.43], [5.4, 6.35, 3.95], [10.11, 0.27, 5.16], [2.65, 8.01, 1.44], [10.67, 9.64, 7.88], [9.4, 5.87, 7.43], [3.82, 4.5, 7.3], [6.52, 1.68, 6.05], [3.83, 5.77, 1.12], [8.01, 5.49, 4.85], [6.02, 7.33, 8.58], [4.35, 10.97, 5.12], [9.74, 5.68, 10.87], [8.95, 2.96, 6.08], [4.9, 9.58, 7.55], [4.93, 1.38, 0.14], [0.55, 10.11, 3.57], [0.2, 0.41, 9.76], [5.74, 5.78, 6.44], [7.96, 7.72, 6.41], [3.03, 5.87, 3.73], [10.54, 7.45, 9.22], [10.06, 7.73, 1.27], [8.07, 8.18, 3.64], [0.98, 10.09, 1.01], [9.54, 1.12, 7.8], [2.47, 0.56, 3.2], [7.35, 2.03, 1.15], [6.77, 10.11, 9.96], [5.66, 1.49, 3.33], [1.35, 6.18, 0.2], [3.15, 2.87, 1.54], [6.57, 10.67, 1.36], [2.19, 9.8, 6.67], [10.56, 2.05, 1.2], [9.16, 10.87, 2.19], [3.75, 10.44, 1.46], [7.36, 7.69, 0.1], [10.12, 8.54, 5.41], [8.77, 0.87, 10.36], [2.24, 4.61, 5.58], [0.57, 7.03, 6.8], [0.93, 4.28, 1.87], [0.61, 6.88, 3.24], [3.15, 8.65, 3.77], [4.5, 8.41, 10.64], [7.8, 10.9, 4.38], [7.72, 10.46, 7.28], [9.59, 3.7, 9.01], [10.83, 4.99, 4.96], [2.69, 2.13, 5.38], [6.23, 1.56, 9.09], [5.84, 8.45, 5.63], [8.43, 8.45, 8.67], [0.8, 3.63, 10.24], [6.04, 4.5, 9.23], [3.31, 3.16, 9.8], [8.74, 2.33, 3.35], [3.47, 6.07, 9.49], [9.58, 9.55, 10.69]], "Te": [[10.81, 5.1, 9.33], [1.06, 0.58, 4.75]]}}, "density": {"method": "The volume that VASP's r²SCAN+rVV10 gave after the learned potential's quench.", "known_error": "It was 4% from the measured density (root mean square) in 45 oxide glasses and dense films.", "g_per_cm3": 5.92}, "thermal_conductivity": {"method": "Calculated by the harmonic theory of Allen and Feldman, in r²SCAN+rVV10 without spin, by our plane-wave PAW DFT code. That relaxed the cell's atoms again at its volume, to 0.003 eV/Å, and found its force constants by perturbation theory, at 500 eV and Γ. They were interpolated to 4×4×4 wavevectors, with the long-ranged forces of the Born charges. A mode's diffusivity sums its couplings to the others by the heat flux, and we gave that sum's delta function a Gaussian's standard deviation of 1.1 meV, which is four spacings of the lower half of the modes. The modes have Bose–Einstein statistics, and the structure is frozen at every temperature. Anharmonicity, the long free paths of sound waves, any electrons' heat and a film's interfaces are left out.", "known_error": "It usually reads low, and it failed its check on films. For about 55 bulk oxide glasses at room temperature, it gave a median 0.8 of the measured value, and 0.65 to 1.1 for eight in ten. About a quarter of those were measured as diffusivities, which we multiplied by our own heat capacities. For 19 oxide and nitride films the median was 0.8 too, but that range was 0.5 to 1.6, and it predicted the changes between one laboratory's films no better than assuming none. In–Zn and In–Ga–Zn oxides read 0.45 to 0.75, and no oxide of Hf or Zr could be checked. Other temperatures are nearly unchecked, and the cold values can be much lower still, as Si₃N₄'s was at 100 K.", "at_300_k_w_per_m_k": 0.765, "along_x_y_and_z_at_300_k_w_per_m_k": [0.743, 0.818, 0.734], "by_temperature_w_per_m_k": {"100 K": 0.381, "150 K": 0.525, "200 K": 0.63, "250 K": 0.708, "300 K": 0.765, "400 K": 0.839, "500 K": 0.882, "600 K": 0.908}}, "dielectric_response": {"method": "Perturbation theory in r²SCAN+rVV10 by our DFT code, on a shifted 2×2×2 mesh, with the ions' part from the harmonic modes at Γ. One soft mode can dominate that part in a cell.", "known_error": "These weren't themselves checked against measurements. In 356 oxide cells both constants were a median 2% above those of a method in VASP, whose static constant erred by about 25% against measured oxides. That one was 1.6 to 1.8 times too high for five of nine films with much La or Zr, and only 0.4 to 0.6 of the four highest measured constants, those of Nb₂O₅, SrTa₂O₆, LaLuO₃ and a bismuth borate.", "electronic_dielectric_constant": 4.59, "static_dielectric_constant": 22.5, "mean_born_charges_e": {"Hf": 5.52, "Nb": 5.94, "O": -2.5, "Te": 5.09}}, "run_times": ["r²SCAN+rVV10 relaxation, perturbation theory with a field and Allen–Feldman sums in our DFT code (99 atoms): 663 s on 16 vCPUs (AMD EPYC)."]}